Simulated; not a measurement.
{"formula": "Tl2NdSmSe4", "space_group": "P2/m", "property": "Bader charges", "method": {"name": "r²SCAN+rVV10, with Bader's analysis of the density", "program": "our DFT code", "known_error": "In our tests on ten compounds of lanthanides with 4f in the core, our DFT code's charge on the lanthanide was 0.03 to 0.08 e higher than VASP's, and no other element's differed by more."}, "notes": ["A Bader charge is not an oxidation state: in a salt it's usually smaller, and in an alloy it also counts how the atoms share the space.", "Our own script averages the atoms' charges, and gives any maximum of the density on a bond between two like atoms of a non-metal or metalloid to those atoms.", "The values leave out spin–orbit coupling.", "The remaining notes are on the crystal's structure and ground state.", "Nd and Sm are calculated as trivalent, with their 4f electrons held in the core, so those moments and levels are left out. Their PAW files are pslibrary's, regenerated with an added f projector that was set by agreement with VASP.", "Sm's empty 4f level may really lie below the conduction band, and narrow the gap.", "The gap in r²SCAN+rVV10 is typically 20 to 30% too narrow, by our tests.", "The ground state's values with spin–orbit coupling are our DFT code's without it, plus the changes that VASP finds in r²SCAN, since our DFT code can't add it with our PAW files that hold 4f electrons in the core."], "values": {"mean_charges_e": {"Tl": 0.57, "Nd": 1.86, "Sm": 1.86, "Se": -1.22}, "mean_basin_volumes_Å3": {"Tl": 31.0, "Nd": 20.0, "Sm": 18.8, "Se": 34.7}}, "structure": {"cell": {"a": 7.357, "b": 4.247, "c": 8.054, "beta": 107.72}, "sites": [["Tl", "1a", 0, 0, 0], ["Tl", "1e", 0.5, 0.5, 0], ["Nd", "1f", 0, 0.5, 0.5], ["Sm", "1g", 0.5, 0, 0.5], ["Se", "2m", 0.2407, 0, 0.7129], ["Se", "2n", 0.2659, 0.5, 0.2886]], "relaxed_in": "r²SCAN+rVV10", "starting_structure": "a calculated one from the Alexandria database"}, "ground_state": {"method": "r²SCAN+rVV10", "program": "our DFT code", "energy_above_hull_meV_per_atom": 1, "magnetic_order_without_4f_moments": "none"}, "run_times": {"this_property": ["Our DFT code, r²SCAN+rVV10 single point with Bader charges (8 atoms, 168 k-points): 42 s on 4 vCPUs (Intel Xeon)."]}}